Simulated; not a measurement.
{"formula": "Sr6Co3ScO12", "space_group": "P1", "property": "refractive index and optical absorption", "method": {"name": "r²SCAN+U by independent particles, moved to HSE06's gap, without excitons, local fields, phonons or spin–orbit coupling", "program": "dft", "known_error": "We have no test on magnets, and in our tests on 54 other crystals with direct gaps over 1.2 eV, it missed the refractive index measured below the gap by 3% on average."}, "notes": ["In a magnet one shift for all transitions is crude, and those within an ion's own shell, which colour many such crystals, are missing.", "The onsets share the error of HSE06's gap. In our tests on 44 magnetic insulators of 3d metals, HSE06 missed the measured gap, mostly an edge of absorption, by 0.7 eV on average, and was usually too wide.", "The remaining notes are on the crystal's structure and ground state.", "In our tests on oxides, the gap in r²SCAN with a U missed measured ones by 0.5 eV on average, and was about as often too wide as too narrow.", "r²SCAN+U can choose the wrong magnetic order, or give one to a crystal that really has none.", "With a U, an order of the d orbitals can distort a crystal far more than it really does."], "caution": "The crystal's structure or ground state is in some doubt; see the notes after the results.", "values": {"refractive_index_at_long_wavelengths": 2.06, "electronic_permittivity": 4.25, "refractive_index_at_589_nm": 2.14, "refractive_index_at_589_nm_by_polarisation": {"at 33° from b": 2.06, "at 41° from a": 2.07, "at 57° from a": 2.28}, "birefringence_at_long_wavelengths": 0.168, "birefringence_at_589_nm": 0.218, "abbe_number": 16, "onset_of_direct_absorption_at_1_per_μm_eV": 2.93, "onset_above_band_gap_eV": 0.1, "onset_of_direct_absorption_at_10_per_μm_eV": 3.65, "direct_absorption_at_589_nm_per_μm": 0, "efficiency_of_an_ideal_solar_cell_0.5_μm_thick_by_direct_absorption_percent": 5.2}, "structure": {"cell": {"a": 6.563, "b": 6.576, "c": 6.587, "alpha": 93.36, "beta": 93.43, "gamma": 93.48}, "sites": [["Sr", "1a", 0, 0, 0], ["Sr", "1a", 0.1294, 0.8692, 0.5035], ["Sr", "1a", 0.3663, 0.3647, 0.266], ["Sr", "1a", 0.4982, 0.2353, 0.7648], ["Sr", "1a", 0.6316, 0.7346, 0.6346], ["Sr", "1a", 0.8701, 0.4957, 0.1319], ["Co", "1a", 0.2476, 0.6141, 0.8838], ["Co", "1a", 0.752, 0.1164, 0.3846], ["Co", "1a", 0.9969, 0.3717, 0.6306], ["Sc", "1a", 0.4996, 0.8657, 0.134], ["O", "1a", 0.0316, 0.2066, 0.3488], ["O", "1a", 0.1568, 0.3349, 0.9172], ["O", "1a", 0.2143, 0.7084, 0.1668], ["O", "1a", 0.2752, 0.5183, 0.6035], ["O", "1a", 0.3427, 0.8975, 0.8473], ["O", "1a", 0.4678, 0.0234, 0.4205], ["O", "1a", 0.5319, 0.5798, 0.9759], ["O", "1a", 0.6564, 0.1519, 0.1018], ["O", "1a", 0.7224, 0.3972, 0.4798], ["O", "1a", 0.7849, 0.8328, 0.2919], ["O", "1a", 0.8452, 0.0866, 0.6641], ["O", "1a", 0.9672, 0.6483, 0.7919]], "relaxed_in": "r²SCAN+U (U = 2.3 eV on Co)", "starting_structure": "a guess, made by putting other elements into another crystal's structure, and relaxing or resizing it with learned potentials"}, "ground_state": {"method": "r²SCAN+U", "program": "dft", "energy_above_hull_meV_per_atom": 1, "magnetic_order": "antiferromagnetic", "kind_of_order_is_decided_in_this_method": false}, "notes_on_the_results": {"notes": ["Every transition is moved up by 1.15 eV, which makes the least direct gap 2.84 eV, as in HSE06. That is also its band gap, to within 0.02 eV.", "The transition across r²SCAN+U's least direct gap is forbidden or nearly so: its Kane energy 2|p|²/m is under 0.01 eV. The first transition at that point whose mean Kane energy is 1 eV or more lies 2.63 eV higher.", "Some polarisation reaches 1 per μm at 2.91 eV, and at 3.30 eV all of them do, a spread of 0.39 eV. The first polarisation lies at 37° from c and the last at 23° from a, 73° apart.", "Up to 10 eV, the mean ε₂, smoothed, has peaks of 1.3 at 3.7 eV, 4.5 at 5.6 eV and 4.3 at 7.4 eV.", "Sunlight (AM1.5G) offers 2.9 mA/cm² above the band gap of 2.83 eV, of which a film 500 nm thick on a mirror, with no reflection at its front, absorbs 2.2. With only the radiative loss of a perfect absorber with that gap, a film's efficiency would be 5.2%.", "The remaining notes are on the crystal's structure and ground state.", "The crystal's structure is within 0.1 Å of space group R32.", "The crystal's relaxation began in space group R32 with 22 atoms in the primitive cell, and didn't keep that symmetry."]}, "run_times": {"this_property": ["HSE06 single point with band energies (44 atoms, 18 k-points, bands at 8 k-points, spin-polarised): 4.5 min on 32 vCPUs (AMD EPYC).", "r²SCAN+U single point with independent-particle optics, 2 runs (44 atoms, 64 k-points, spin-polarised): 18 min (1 k-point for the optics, 161 empty bands) and 2.3 h (224 empty bands) on 16 vCPUs (AMD EPYC).", "Together these used 44 vCPU-hours."]}}